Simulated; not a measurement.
{"formula": "EuCoGe3", "space_group": "I4mm", "property": "magnetic ground state among collinear orders", "method": {"name": "r²SCAN", "program": "dft", "known_error": "On compounds whose moments are Eu's in our tests, it told rightly whether a magnet has a net moment or is an antiferromagnet in 40 of 65, gave a net moment to 25 of the 51 antiferromagnets, and gave moments to all 6 that have no magnetic order. Its competing phases and elements may have used one too. Put on one zero, their energies agreed within 0.13 meV per atom in nine of ten, but about one magnetic run in fifty ended in another state."}, "notes": ["The moments are spins alone, and a site's is that within a sphere whose radius is about 0.4 of its atom's shortest bond.", "r²SCAN puts Eu's filled 4f levels too high, which narrows the gap of a compound of divalent Eu or closes it, and its volume can be 5% too small. It also binds trivalent Eu too weakly, by about 0.6 eV for each Eu atom beyond its usual error, in our test against measurement.", "r²SCAN can choose the wrong magnetic order in a metal."], "caution": "Some of these results are doubtful; see the notes after them.", "values": {"magnetic_order": "antiferromagnetic", "kind_of_order_is_decided_in_this_method": true, "net_moment_μB_per_formula_unit": 0.0, "site_moments_μB": {"Eu": [6.71, -6.71]}, "list_of_orders": [{"order": "the ground state's order (spins opposed in half of the Eu–Eu pairs at 4.29 Å and half at 5.78 Å)", "energy_meV_per_magnetic_atom": -13.9}, {"order": "spins opposed in all of the Eu–Eu pairs at 4.29 Å and half at 5.78 Å", "energy_meV_per_magnetic_atom": -8.0}, {"order": "spins opposed in none of the Eu–Eu pairs at 4.29 Å and all at 5.78 Å", "energy_meV_per_magnetic_atom": -7.5}, {"order": "parallel spins", "energy_meV_per_magnetic_atom": 0}]}, "structure": {"cell": {"a": 4.288, "c": 9.834}, "sites": [["Eu", "2a", 0, 0, 0], ["Co", "2a", 0, 0, 0.339], ["Ge", "2a", 0, 0, 0.5691], ["Ge", "4b", 0, 0.5, 0.2457]], "relaxed_in": "r²SCAN", "starting_structure": "a calculated one from the Materials Project"}, "measured": ["The measured magnetic order of its Eu atoms is antiferromagnetic, by susceptibility, heat capacity and resistivity, on a single crystal, at low temperature (Bednarchuk and Kaczorowski, Acta Physica Polonica A, 2015).", "A real order can be non-collinear, or repeat over a longer distance than any of the few arrangements that are calculated."], "ground_state": {"method": "r²SCAN", "program": "dft", "energy_above_hull_meV_per_atom": 0}, "notes_on_the_results": {"notes": ["By their coarse meshes of k-points, the list's energies can be several meV off.", "Spins are opposed in half of the Eu–Eu pairs at 4.29 Å and in half at 5.78 Å. The spins form alternating (101) layers, 3.9 Å apart.", "This is the lowest state found from four collinear starts. The list's distances and energies, per Eu, are from rougher runs with fewer k-points, on the structure relaxed from parallel spins. With the full k-points, and relaxed only where that promised a gain, this state lies 14.6 meV per Eu below parallel spins. Relaxing this order promised next to no gain, so its structure is the one to which the parallel start relaxed."]}}